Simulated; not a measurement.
{"formula": "ZnVSF5", "space_group": "P-1", "property": "orbital make-up of the electronic states", "method": {"name": "r²SCAN+U (U = 1 eV on V), with Löwdin's projections of the states", "program": "our DFT code", "known_error": "In our tests on eleven compounds of Cr to Ni, VASP's U, which acts on other orbitals than our DFT code's, gave the d states 1 to 9 points more of the valence edge, in one made the lowest empty state another band's, and moved the d states' centre up by up to 0.4 eV and the anion's p down by up to 0.6 in the five where those were compared, while another choice of orbitals often changes a share by 10 to 60% of itself."}, "notes": ["Our DFT code projects the states on free atoms' orbitals, made orthogonal by Löwdin's method, and our own script averages over energy, so counts and shares are approximate.", "A shell's centre is the mean energy of the middle 80% of its filled states, over all its element's atoms, and its marks are the means around their 10% and 90% points. Its count includes its share of the bonds, so a formally empty shell has one too.", "What a shell has below the lowest energy that is counted, as in the 2s bands of N, O and F, is left out, so its count can be short.", "In our tests against measurement (in arXiv:1505.05245 and arXiv:2007.11150), r²SCAN put the d states of Zn and Cd 1.6 to 3.2 eV too high.", "Energies are from the valence-band top, and states are counted down to −12 eV, or −17 for Zn 3d. A shell may have gaps between its marks, so its centre is a mean and needn't be a level. Weight in a distant band can pull a mark far out, and the centre too.", "The U lowers the filled states of the shell that it acts on and raises the empty ones, so these figures depend on its size.", "The shares of the highest filled and the lowest empty state are means over any states that are degenerate with them. Those within 0.3 eV can differ, since a flatter band nearby can outweigh that state.", "The rest of the states lies in shells that aren't named, such as most elements' outer s, or in no orbital, as between the atoms. Most metals' empty p shells aren't projected on, so their neighbours' counts and shares take in part of that weight.", "The remaining notes are on the crystal's structure and ground state.", "In our tests on five chlorides and bromides, the gap in r²SCAN with a U was up to 1.5 eV too narrow. We have tested no fluoride, whose gap may be several eV too narrow.", "r²SCAN+U can choose the wrong magnetic order, or give one to a crystal that really has none."], "caution": "The crystal's structure or ground state is in some doubt; see the notes after the results.", "structure": {"cell": {"a": 6.135, "b": 6.297, "c": 8.873, "alpha": 91.7, "beta": 103.85, "gamma": 108.62}, "sites": [["Zn", "2i", 0.1105, 0.5315, 0.2301], ["V", "1a", 0, 0, 0], ["V", "1e", 0.5, 0.5, 0], ["S", "2i", 0.1612, 0.5937, 0.4927], ["F", "2i", -0.0406, 0.8146, 0.8256], ["F", "2i", 0.2273, 0.5583, 0.8823], ["F", "2i", 0.1359, 0.8245, 0.1296], ["F", "2i", 0.305, 0.1757, -0.0154], ["F", "2i", 0.4155, 0.5606, 0.1859]], "relaxed_in": "r²SCAN+U (U = 1 eV on V)", "starting_structure": "a calculated one from the Alexandria database"}, "values": {"filled_shells": {"Zn 3d": {"electrons_per_atom": 9.9, "centre_eV": -5.55, "lower_mark_eV": -6.8, "upper_mark_eV": -3.6}, "V 3d": {"electrons_per_atom": 2.8, "centre_eV": -3.51, "lower_mark_eV": -7.0, "upper_mark_eV": -0.1}, "S 3p": {"electrons_per_atom": 4.2, "centre_eV": -2.72, "lower_mark_eV": -5.7, "upper_mark_eV": -0.4}, "F 2p": {"electrons_per_atom": 5.6, "centre_eV": -4.87, "lower_mark_eV": -6.9, "upper_mark_eV": -3.4}}, "shares_within_0.3_eV_of_the_valence_band_top_percent": {"V 3d": 79, "F 2p": 18, "S 3p": 2, "the rest": 2}, "shares_within_0.3_eV_of_the_conduction_band_bottom_percent": {"V 3d": 78, "F 2p": 19, "the rest": 3}, "shares_of_the_highest_filled_state_percent": {"V 3d": 77, "F 2p": 17, "S 3p": 3, "the rest": 2}, "shares_of_the_lowest_empty_state_percent": {"V 3d": 79, "F 2p": 18, "the rest": 2}}, "ground_state": {"method": "r²SCAN+U", "program": "our DFT code", "energy_above_hull_meV_per_atom": 133, "magnetic_order": "antiferromagnetic"}, "notes_on_the_results": {"notes": ["The remaining notes are on the crystal's structure and ground state.", "The crystal's relaxation moved far from the starting structure.", "The electrons with a U may settle in several states, and this is the lowest that a search found in this cell."]}, "run_times": {"this_property": ["Our DFT code, r²SCAN+U single point with density of states (32 atoms, 4×4×4 k-mesh, 336-point k-mesh for the density of states, spin-polarised): 5.0 min on 16 vCPUs (AMD EPYC)."]}}